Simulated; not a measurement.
{"series": "Core levels after adsorption of substituted benzenes on Ir(111), with a quarter layer of O in fcc hollows (2×2)", "what_changes": "the substituent", "about": "These values are gathered from the members' own records, and the series may have further members that aren't given here. A pair of members is compared in the methods that have both. The methods disagree on it if two put it in opposite orders, each by more than any stated margin, and it's otherwise too close to tell if one is within that margin. Signs are counted likewise. A percentage is null where the mean size is within the margin. Agreement between methods doesn't show that they're right.", "quantities": [{"quantity": "C 1s binding energy from the Fermi level, in eV", "methods_and_checks": ["Plane-wave PAW DFT in VASP 6.6.1, as the difference of total energies with and without a core hole, corrected on a surface for the hole's periodic images. Each functional takes the same structure, which r²SCAN+rVV10 in our DFT code relaxed, mostly from a learned potential's proposal. Each element's binding energies are tied to one measured line, so the functionals' agreement on their size shows little, and it's their changes between members that test them. The runs have a frozen core, and on our test molecules r²SCAN's 2p shifts of Al, Si, P and S were on average 6 to 7% larger than all-electron PySCF's, by up to 0.6 eV, and some metals' were off by as large a share or more. A small shift whose initial- and final-state parts nearly cancel can be off by a larger one. A member with unlike atoms of an element gives the sort that its note names. Unless the quantity names an element, that atom can be of another element from one member to the next, as the one that binds comes first. Outside metals each face has its own zero, its vacuum level, so a change of binding energy between faces includes that of their potentials, and spectra wouldn't show it as it stands. Members can differ in their site and coverage, and their own records have the known errors."], "members": [{"member": "C6H6", "note": "1s of C in C6H6, bonded to H and 2 C, and to Ir of the surface; the mean of 3 at 283.85 and 2 at 284.28 in r²SCAN; its sort is unchecked against measurements", "r²SCAN": 284.02, "RPBE": 284.07, "PBEsol": 284.16}, {"member": "aniline", "note": "1s of C in aniline, bonded to H and 2 C, and to Ir of the surface; its sort is unchecked against measurements", "r²SCAN": 284.31, "RPBE": 284.38, "PBEsol": 284.47}], "agreement": {"margin": 0.1, "all methods": {"on_each_member's_sign": {"agree": 2, "disagree": 0}, "on_each_pair's_order": {"agree": 1, "disagree": 0}}, "RPBE against r²SCAN": {"on_each_member's_sign": {"agree": 2, "disagree": 0}, "on_each_pair's_order": {"agree": 1, "disagree": 0}, "mean_difference": 0.06, "mean_absolute_difference_as_percent_of_the_mean_size": 0.0, "mean_absolute_difference_in_changes_between_members_as_percent_of_their_mean_size": 6.9}, "PBEsol against r²SCAN": {"on_each_member's_sign": {"agree": 2, "disagree": 0}, "on_each_pair's_order": {"agree": 1, "disagree": 0}, "mean_difference": 0.15, "mean_absolute_difference_as_percent_of_the_mean_size": 0.1, "mean_absolute_difference_in_changes_between_members_as_percent_of_their_mean_size": 6.9}}}, {"quantity": "shift of the named atom's line from the free molecule's, in eV", "methods_and_checks": ["Plane-wave PAW DFT in VASP 6.6.1, as the difference of total energies with and without a core hole, corrected on a surface for the hole's periodic images. Each functional takes the same structure, which r²SCAN+rVV10 in our DFT code relaxed, mostly from a learned potential's proposal. Each element's binding energies are tied to one measured line, so the functionals' agreement on their size shows little, and it's their changes between members that test them. The runs have a frozen core, and on our test molecules r²SCAN's 2p shifts of Al, Si, P and S were on average 6 to 7% larger than all-electron PySCF's, by up to 0.6 eV, and some metals' were off by as large a share or more. A small shift whose initial- and final-state parts nearly cancel can be off by a larger one. A member with unlike atoms of an element gives the sort that its note names. Unless the quantity names an element, that atom can be of another element from one member to the next, as the one that binds comes first. Outside metals each face has its own zero, its vacuum level, so a change of binding energy between faces includes that of their potentials, and spectra wouldn't show it as it stands. Members can differ in their site and coverage, and their own records have the known errors."], "members": [{"member": "C6H6", "note": "1s of C in C6H6, bonded to H and 2 C, and to Ir of the surface; the mean of 3 at -0.76 and 2 at -0.33 in r²SCAN; counted from free C6H6's C bonded to H and 2 C; its sort is unchecked against measurements", "r²SCAN": -0.59, "RPBE": -0.7, "PBEsol": -0.51}, {"member": "aniline", "note": "1s of N in aniline, bonded to 2 H and C, and to Ir of the surface; counted from free aniline's N bonded to 2 H and C; its sort is unchecked against measurements", "r²SCAN": 0.74, "RPBE": 0.6, "PBEsol": 0.79}], "agreement": {"margin": 0.1, "all methods": {"on_each_member's_sign": {"agree": 2, "disagree": 0}, "on_each_pair's_order": {"agree": 1, "disagree": 0}}, "RPBE against r²SCAN": {"on_each_member's_sign": {"agree": 2, "disagree": 0}, "on_each_pair's_order": {"agree": 1, "disagree": 0}, "mean_difference": -0.125, "mean_absolute_difference_as_percent_of_the_mean_size": 18.8, "mean_absolute_difference_in_changes_between_members_as_percent_of_their_mean_size": 2.3}, "PBEsol against r²SCAN": {"on_each_member's_sign": {"agree": 2, "disagree": 0}, "on_each_pair's_order": {"agree": 1, "disagree": 0}, "mean_difference": 0.065, "mean_absolute_difference_as_percent_of_the_mean_size": 9.8, "mean_absolute_difference_in_changes_between_members_as_percent_of_their_mean_size": 2.3}}}, {"quantity": "shift from the substrate's own line, of a surface atom that the species has changed, in eV", "methods_and_checks": ["Plane-wave PAW DFT in VASP 6.6.1, as the difference of total energies with and without a core hole, corrected on a surface for the hole's periodic images. Each functional takes the same structure, which r²SCAN+rVV10 in our DFT code relaxed, mostly from a learned potential's proposal. Each element's binding energies are tied to one measured line, so the functionals' agreement on their size shows little, and it's their changes between members that test them. The runs have a frozen core, and on our test molecules r²SCAN's 2p shifts of Al, Si, P and S were on average 6 to 7% larger than all-electron PySCF's, by up to 0.6 eV, and some metals' were off by as large a share or more. A small shift whose initial- and final-state parts nearly cancel can be off by a larger one. A member with unlike atoms of an element gives the sort that its note names. Unless the quantity names an element, that atom can be of another element from one member to the next, as the one that binds comes first. Outside metals each face has its own zero, its vacuum level, so a change of binding energy between faces includes that of their potentials, and spectra wouldn't show it as it stands. Members can differ in their site and coverage, and their own records have the known errors."], "members": [{"member": "C6H6", "note": "4f7/2 of surface Ir bonded to 9 Ir, and to C of the species; its sort is unchecked against measurements", "r²SCAN": -0.44, "RPBE": -0.43, "PBEsol": -0.42}, {"member": "aniline", "note": "4f7/2 of surface Ir bonded to 9 Ir, and to C of the species; its sort is unchecked against measurements", "r²SCAN": -0.43, "RPBE": -0.41, "PBEsol": -0.41}], "agreement": {"margin": 0.1, "all methods": {"on_each_member's_sign": {"agree": 2, "disagree": 0}, "on_each_pair's_order": {"agree": 0, "disagree": 0, "too_close_to_tell": 1}}, "RPBE against r²SCAN": {"on_each_member's_sign": {"agree": 2, "disagree": 0}, "on_each_pair's_order": {"agree": 0, "disagree": 0, "too_close_to_tell": 1}, "mean_difference": 0.015, "mean_absolute_difference_as_percent_of_the_mean_size": 3.4, "mean_absolute_difference_in_changes_between_members_as_percent_of_their_mean_size": null}, "PBEsol against r²SCAN": {"on_each_member's_sign": {"agree": 2, "disagree": 0}, "on_each_pair's_order": {"agree": 0, "disagree": 0, "too_close_to_tell": 1}, "mean_difference": 0.02, "mean_absolute_difference_as_percent_of_the_mean_size": 4.6, "mean_absolute_difference_in_changes_between_members_as_percent_of_their_mean_size": null}}}]}